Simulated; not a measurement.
{"formula": "C2H3N3S", "space_group": "P2_1/c", "property": "lattice thermal conductivity", "of": {"temperature_K": 300}, "method": {"name": "the phonons' Boltzmann equation with three-phonon, four-phonon and isotope scattering, and wave-like tunnelling between branches, on forces from r²SCAN+rVV10", "program": "The DFT code, phono3py 4.13 and FourPhonon 1.3, with our own scripts for the force constants", "known_error": "In our tests near 300 K, some in PBEsol, crystals that were too anharmonic for this method or had imaginary modes came out at 0.3 to 4 times the measured value."}, "notes": ["An element's sites are numbered in the order in which the structure lists them.", "Wavevectors q are in the reciprocal axes of the conventional cell.", "The remaining notes are on the crystal's structure and ground state.", "In a crystal of molecules, the gap in r²SCAN+rVV10 was typically 35 to 45% narrower than by G₀W₀ in our tests."], "caution": "Some of these results are doubtful; see the notes after them.", "structure": {"cell": {"a": 5.468, "b": 13.285, "c": 6.304, "beta": 122.04}, "sites": [["C", "4e", 0.1091, 0.1706, -0.0012], ["C", "4e", 0.3527, 0.5916, 0.679], ["H", "4e", 0.3048, 0.2093, 0.0433], ["H", "4e", 0.2665, 0.073, 0.4938], ["H", "4e", 0.3017, 0.0084, 0.7583], ["N", "4e", 0.078, 0.1231, 0.1624], ["N", "4e", 0.1838, 0.5783, 0.4339], ["N", "4e", 0.3827, 0.0546, 0.6794], ["S", "4e", 0.1895, 0.6639, 0.8025]], "relaxed_in": "r²SCAN+rVV10", "starting_structure": "a measured one from the Crystallography Open Database"}, "values": {"conductivity_W_per_m_K": null}, "ground_state": {"method": "r²SCAN+rVV10", "program": "dft", "energy_above_hull_meV_per_atom": 223, "magnetic_order": "none"}, "notes_on_the_results": {"notes": ["The conductivity isn't settled, since the calculation gives its phonons a mean width of 20.3% of their frequencies, counting none as over 100%, which is too wide for the method, whose limit is 8%. That width may be the method's error, since the crystal has stiff bonds, with phonons up to 3397 cm⁻¹, and where such bonds swing, as in a molecular ion, this method can overstate four-phonon scattering. Without four-phonon scattering, whose calculated rates are unsure once they are so high, the mean width would be 2.6%. The fitted force constants give no imaginary phonon.", "Much of the heat would pass by tunnelling between modes, which this method overestimates in a crystal of weakly bound layers, chains or molecules. The solution itself came to 1.35 W/(m K), as a mean over directions. That and the figures below may be far off, and count as no values. In our tests, crystals that were too anharmonic mostly came out at 0.4 to 0.9 times their measured conductivities, but CuI at 4 times. The force constants were fitted to the forces in 70 randomly displaced supercells, with Born charges found by perturbation theory with r²SCAN.", "By direction, the solution came to 1.41 W/(m K) along a, 0.84 along b and 1.47 along c, and its principal values are 0.84, 1.30 and 1.90. The lowest lies along b. The lowest isn't settled, since much of it is tunnelling between modes, which this method overestimates across weakly bound layers or chains. The middle principal value, 1.30, may be too high, since 75% of it is tunnelling between modes, which this method overestimates across weakly bound chains or molecules.", "The heat capacity is 1.69 MJ/(m³ K). In displacements as large as classical thermal motion's, the cubic forces are 13% of the harmonic ones. The strongest bonds set that figure, which says little of a loosely held atom. Over all the modes, most of which carry little heat, the phonons' widths are on average 20.3% of their frequencies, and would be 2.6% without four-phonon scattering. Four-phonon collisions make 36% of the scattering of those that carry the heat.", "Half of the heat is carried by phonons below 43 cm⁻¹, and nine tenths below 83, in a spectrum that reaches 3397 and whose widest gap runs from 1669 to 3179. Half is carried by free paths of over 5.2 nm, in modes that hold 1.1% of the heat capacity. Half is carried by phonons that are faster than 2.2 km/s, and half by those that live longer than 2.1 ps. These medians follow whichever modes still carry the heat, so more scattering can raise them.", "By frequency, in steps of 20 cm⁻¹ from zero, the shares of the heat are 11, 36, 29, 12, 3, 1, 0 and 1%, with 5% above 160. By branch, counted from the lowest at each wavevector, the first 6 carry 24, 16, 22, 8, 10 and 5%, and the other 102 together 15%.", "These are the 8 modes with the largest shares of the heat on this mesh of 147 wavevectors, each with its number of equivalent wavevectors, its frequency, speed and lifetime, and their joint share: branch 3 at q = (1/7, 0, 0), ×2, 39 cm⁻¹, 4.1 km/s, 5.7 ps, 6.4%; branch 1 at q = (1/7, 0, −1/7), ×2, 17 cm⁻¹, 2.6 km/s, 11 ps, 4.8%; branch 5 at q = (0, 1/3, 1/7), ×4, 48 cm⁻¹, 3.5 km/s, 2.9 ps, 4.0%; branch 3 at q = (0, 1/3, 0), ×2, 29 cm⁻¹, 2.9 km/s, 5.7 ps, 3.2%; branch 1 at q = (0, 1/3, 0), ×2, 16 cm⁻¹, 1.9 km/s, 12 ps, 2.8%; branch 2 at q = (0, 1/3, 0), ×2, 25 cm⁻¹, 2.8 km/s, 5.0 ps, 2.7%; branch 3 at q = (0, 0, 1/7), ×2, 43 cm⁻¹, 4.0 km/s, 2.6 ps, 2.5%; branch 2 at q = (1/7, 1/3, −1/7), ×4, 24 cm⁻¹, 2.1 km/s, 5.0 ps, 2.4%. The modes nearest Γ also stand for the longer waves that the mesh misses, so their shares, and those of the lowest frequencies, depend on the mesh. The four-phonon rates are sampled at random, so the lifetime and share of a mode that is scattered mostly that way can be far off.", "It would be 31% higher without four-phonon scattering, the same with one isotope of each element, and the same by relaxation times. Tunnelling between modes gives 70% of it, or 0.94 W/(m K), which is left out of the shares of the heat above. Our own correction for the longest sound waves, which phono3py's mesh samples poorly, gives 6% of the conductivity. In grains of 100 nm, whose walls scatter every phonon, it is 1.31 W/(m K), or 97% as much. That includes 0.94 W/(m K) of tunnelling, which was calculated again with the walls' scattering added to the modes' widths. Of the heat in those grains, tunnelling aside, half is carried below 43 cm⁻¹ and nine tenths below 88, and the lowest three branches carry 60%. Tunnelling isn't calculated again for the mean values without four-phonon scattering and with one isotope of each element, but is held at 0.94 W/(m K).", "By the fitted force constants, the lowest optical mode at Γ is 39 cm⁻¹, with 44% of its kinetic energy on N (15% on N3 and 15% on N2), 29% on S and 23% on C (13% on C2 and 11% on C1); and the lowest mode of the waves that double the cell, at q = (0, 1/2, 0), is 24 cm⁻¹, with 42% of its kinetic energy on N (14% on N3 and 14% on N2), 31% on S and 24% on C (12% on C2 and 12% on C1). Under 40 cm⁻¹ the fit can be off by tens of cm⁻¹, and can hide a weak instability. A mode can be low because its atoms are heavy, so these shares needn't show which atom is held most loosely.", "At 300 K its phonons are strongly damped. Heat then also shifts their frequencies, which is left out, and can change the value by a third or more. The widths and the four-phonon share may be too high, and the conductivity too low, since the crystal has stiff bonds, with phonons up to 3397 cm⁻¹, and where such bonds swing, as in a molecular ion, this method can overstate four-phonon scattering. Hydrogen's zero-point motion is large, and its effect on the force constants is left out. In our test, r²SCAN gave LiH 1.5 times its measured conductivity, and NaH 3 times a pressed pellet's.", "In its harmonic spectrum, by frozen waves, a mode at Γ or on the zone's boundary is too soft, beside the calculation's noise, to be sure of its frequency or that it's real."]}, "run_times": {"this_property": ["Drawing of randomly displaced supercells: 6 s on 4 vCPUs (AMD EPYC).", "r²SCAN+rVV10 single point, 74 runs: from 5 s (108 atoms, 4 k-points) to 32 s (180 atoms, 3 k-points) on 16 vCPUs, summing to 14 min.", "r²SCAN DFPT permittivity and Born charges with their ground state (36 atoms, 24 k-points, further k-points of its own for the field's response): 21 s on 16 vCPUs (AMD EPYC).", "phono3py and FourPhonon, phonon Boltzmann transport with three-phonon scattering and randomly sampled four-phonon processes, after a fit of force constants to given forces (36 atoms, 147 three-phonon q-points): 12 min on 16 vCPUs (AMD EPYC).", "Together these used 7.2 vCPU-hours."]}}